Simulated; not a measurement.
{"formula": "In2Ga3As3S3", "space_group": "Pmm2", "property": "Seebeck coefficient against doping and temperature", "of": {"carriers": "electrons"}, "method": {"name": "Boltzmann equation at a constant relaxation time, on r²SCAN's bands with spin–orbit coupling and without rVV10", "program": "The DFT code and BoltzTraP2 26.3.1", "known_error": "In our only tests with gaps over 1 eV in r²SCAN, on three oxides and TiCoSb, whose gaps reach 2.2 eV, it fell short of all 14 measured coefficients, typically by a third. Our checks add no k-points between the lines that a note describes, so a value can occasionally be off by several times what they show, above all where many bands cross near an edge, as in a supercell."}, "notes": ["Each mass is that of one parabolic band with as many electrons and the same conductivity or Seebeck coefficient.", "The values without an axis are for grains of all orientations side by side.", "While one sign of carrier conducts, the coefficient depends on how the relaxation time changes with energy, and not on its length. The second set of values has scattering in proportion to the density of states, which in doped crystals missed measurements by more, nearly always falling short, and sometimes had the wrong sign.", "Doping only moves the Fermi level in the static crystal's bands, which is crude at 10²¹ per cm³. Phonon drag and polarons are left out, and whether the crystal can be so doped or so heated isn't calculated.", "The remaining notes are on the crystal's structure and ground state.", "The gap in r²SCAN+rVV10 is typically 20 to 30% too narrow, by our tests."], "caution": "Some of these results are doubtful; see the notes after them.", "structure": {"cell": {"a": 3.981, "b": 12.082, "c": 5.595}, "sites": [["In", "2g", 0, 0.3412, 0], ["Ga", "1a", 0, 0, 0.0314], ["Ga", "2h", 0.5, 0.1656, 0.5267], ["As", "1c", 0.5, 0, 0.7796], ["As", "2g", 0, 0.1656, 0.2763], ["S", "1b", 0, 0.5, 0.2558], ["S", "2h", 0.5, 0.3339, 0.7208]], "relaxed_in": "r²SCAN+rVV10", "starting_structure": "a calculated one, made by putting other elements into a structure from the Materials Project or the Crystallography Open Database and relaxing it with the learned potential PET-OMat"}, "values": {"net_doping_per_cm3": [1e+18, 1e+19, 1e+20, 1e+21], "seebeck_coefficient_microvolt_per_K": {"300 K": [-236, -84, -34, null], "600 K": [-328, -151, -68, null], "900 K": [-393, -209, -105, null]}, "seebeck_coefficient_with_scattering_by_density_of_states_microvolt_per_K": {"300 K": [-188, -48, 17, null], "600 K": [-270, -96, 13, null], "900 K": [-321, -136, 0, null]}, "seebeck_coefficient_by_axis_microvolt_per_K": {"a": {"300 K": [-235, -83, -37, null], "600 K": [-327, -151, -77, null], "900 K": [-395, -213, -121, null]}, "b": {"300 K": [-237, -84, -29, null], "600 K": [-328, -151, -57, null], "900 K": [-390, -205, -88, null]}, "c": {"300 K": [-237, -85, -33, null], "600 K": [-329, -152, -66, null], "900 K": [-393, -209, -99, null]}}, "conductivity_over_relaxation_time_1e18_per_ohm_m_s": {"300 K": [0.2, 1.8, 12, null], "600 K": [0.18, 1.7, 11, null], "900 K": [0.16, 1.5, 11, null]}, "conductivity_over_relaxation_time_by_axis_1e18_per_ohm_m_s": {"a": {"300 K": [0.24, 2.1, 14, null], "600 K": [0.21, 2.0, 14, null], "900 K": [0.19, 1.8, 13, null]}, "b": {"300 K": [0.18, 1.6, 10, null], "600 K": [0.17, 1.5, 9.9, null], "900 K": [0.15, 1.4, 9.1, null]}, "c": {"300 K": [0.19, 1.7, 11, null], "600 K": [0.17, 1.6, 11, null], "900 K": [0.15, 1.4, 10, null]}}, "undoped_seebeck_coefficient_microvolt_per_K": {"900 K": -555}, "undoped_seebeck_coefficient_with_scattering_by_density_of_states_microvolt_per_K": {"900 K": -683}, "undoped_seebeck_coefficient_by_axis_microvolt_per_K": {"a": {"900 K": -360}, "b": {"900 K": -748}, "c": {"900 K": -675}}, "undoped_conductivity_over_relaxation_time_1e18_per_ohm_m_s": {"900 K": 0.0026}, "undoped_conductivity_over_relaxation_time_by_axis_1e18_per_ohm_m_s": {"a": {"900 K": 0.0034}, "b": {"900 K": 0.0021}, "c": {"900 K": 0.0022}}, "undoped_carriers_of_each_sign_per_cm3": {"900 K": 1.4e+16}, "fermi_level_above_the_conduction_band_bottom_eV": {"300 K": [0.0, 0.12, 0.42, null], "600 K": [-0.06, 0.09, 0.4, null], "900 K": [-0.15, 0.05, 0.37, null]}, "conductivity_mass_in_electron_masses": {"300 K": [0.14, 0.16, 0.24, null], "600 K": [0.15, 0.17, 0.25, null], "900 K": [0.17, 0.18, 0.26, null]}, "seebeck_mass_in_electron_masses": {"300 K": [0.13, 0.14, 0.24, null], "600 K": [0.14, 0.14, 0.25, null], "900 K": [0.15, 0.16, 0.27, null]}, "highest_power_factor_over_relaxation_time_1e10_W_per_m_K2_s": {"300 K": 1.8, "600 K": 7.2, "900 K": 17}, "doping_at_that_power_factor_per_cm3": {"300 K": 2e+20, "600 K": 2e+20, "900 K": 2e+20}, "seebeck_coefficient_at_that_power_factor_microvolt_per_K": {"300 K": -33, "600 K": -64, "900 K": -94}, "with_a_coefficient_of_at_least_100_microvolt_per_K": {"highest_power_factor_over_relaxation_time_1e10_W_per_m_K2_s": {"300 K": 1.4, "600 K": 3.9, "900 K": 14}, "doping_at_that_power_factor_per_cm3": {"300 K": 4e+18, "600 K": 1e+19, "900 K": 1e+20}, "seebeck_coefficient_at_that_power_factor_microvolt_per_K": {"300 K": -135, "600 K": -130, "900 K": -100}}, "gap_of_these_bands_eV": 1.28}, "ground_state": {"method": "r²SCAN+rVV10", "program": "dft", "energy_above_hull_meV_per_atom": 35, "magnetic_order": "none"}, "notes_on_the_results": {"notes": ["The bands have a gap of 1.28 eV, against a gap of 1.29 eV without spin–orbit coupling.", "The sums count the calculated bands' states within 1.2 eV of the band edges, with BoltzTraP2's limit on the Fermi function's argument (fd._FD_XMAX) set to 60. For the second set, our script finds the mean squared velocity at each energy in bins of 0.005 meV, on up to eight randomly shifted k-meshes.", "BoltzTraP2 interpolated the bands from 589 k-points that symmetry leaves distinct, and misses further points near the edges by about 1 meV. The crystal's lattice planes lie up to 12.1 Å apart, so each k-point near a band edge was put on a line of 16 across the zone, at right angles to those planes. As a check, the sums were repeated with lines of half as many, and with a Fourier series that is smoother from one line to the next, each time with other random shifts. That changes the given tables of Seebeck coefficients and conductivities by 2% or less, with a coefficient's size taken as at least 86 μV/K and at most 500.", "The undoped values hang on the gap, and the coefficient above all on the assumption that electrons and holes have the same relaxation time. At 900 K they hold only for a perfect crystal, since a real one's defects can outnumber so few carriers. At 300 and 600 K so few carriers cross the gap that they aren't given.", "A null Seebeck coefficient at one doping is where the Fermi level would lie over 0.5 eV beyond the gap, which wasn't calculated.", "The highest power factor is sought among the dopings of 10¹⁷ to 10²¹ per cm³ that give the coefficient the carriers' own sign, and leave the Fermi level within 0.5 eV of the gap. At 300, 600 and 900 K it is still rising at one of those limits. At 300, 600 and 900 K its coefficient is under 100 μV/K in size, so the carriers' own conduction of heat would leave a poor thermoelectric."]}, "run_times": {"this_property": ["r²SCAN single point, 2 runs (11 atoms): 9 s (32 k-points) and 29 s (140 k-points) on 4 vCPUs (AMD EPYC).", "r²SCAN single point with band energies (11 atoms, 32 k-points, bands at 80 k-points): 11 s on 16 vCPUs (AMD EPYC).", "r²SCAN single point with band energies (11 atoms, 32 k-points, bands at 11 k-points): 15 s on 4 vCPUs (AMD EPYC).", "r²SCAN+SOC single point with band energies, 4 runs (11 atoms, 32 k-points): from 58 s (bands at 71 k-points) to 2.6 min (bands at 85 k-points) on 16 vCPUs (Intel Xeon), summing to 5.8 min.", "r²SCAN+SOC single point with band energies, 2 runs (11 atoms, 32 k-points): 2.3 min (bands at 177 k-points) and 14 min (bands at 176 k-points) on 16 vCPUs (Intel Xeon).", "BoltzTraP2, band interpolation and Boltzmann transport, 3 runs (11 atoms, 16 bands): from 33 s (364 irreducible k-points) to 36 s (589 irreducible k-points) on 4 vCPUs (AMD EPYC), summing to 1.7 min.", "Together these used 6.0 vCPU-hours."]}}